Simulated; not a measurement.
{"formula": "Sr4Sn5Si2", "space_group": "P2/m", "property": "optical response and colour of a metal", "method": {"name": "r²SCAN", "program": "dft", "known_error": "In our tests on 21 metals, its reflectance near 633 nm missed the measured one by 4 percentage points in the median, but by 19 to 28 in copper, TiN and AuAl₂, and in an earlier test by 38 in VN."}, "notes": ["The spectrum is that of independent particles, without local fields or spin–orbit coupling. The free electrons' damping isn't calculated, but taken as 0.1 eV. The transitions between bands are smeared by 0.1 eV, and their lifetimes, which would smooth peaks and dips, are left out.", "A reflectance is a flat surface's at normal incidence, and the colour is that of its mirror reflection in daylight. They and ε are means over polarisations. The film is free-standing and has that mean ε, and the sunlight is AM1.5G. The sphere is far smaller than the wavelength, and a value for a range is a mean over photon energy.", "The lowest plasmon is taken as the first energy at which ε₁ rises through zero with an ε₂ under 2, or under 5 if that zero is sharp. The strongest peak of energy loss can lie far higher. Over 8 eV ε₁ often grazes zero, so the plasmon can be many eV wide, and another zero could have counted. Its energy hasn't been tested against measurement."], "values": {"unscreened_plasma_energy_of_free_electrons_eV": 3.06, "least_unscreened_plasma_energy_over_polarisations_eV": 2.71, "polarisation_of_plasmon_and_onset": "in the direction in which the crystal conducts best", "lowest_plasmon_eV": 12.02, "interband_onset_eV": null, "reflectance_percent": {"450 nm": 47, "550 nm": 47, "633 nm": 47, "650 nm": 47}, "permittivity_at_633_nm": {"ε1": -2.0, "ε2": 17}, "interband_ε2": {"0.5 eV": 43, "0.75 eV": 38, "1 eV": 28, "1.25 eV": 25, "1.5 eV": 21, "2 eV": 16, "3 eV": 11, "5 eV": 6.1}, "plasmonic_quality_−ε1/ε2_at_633_nm": 0.12, "colour_CIELAB": {"L*": 74, "a*": 0, "b*": -1, "C*": 1}, "sunlight_absorbed_by_an_opaque_piece_percent": 47, "daylight_through_a_10_nm_film_percent": 30, "width_of_hyperbolic_range_eV": 0.0, "absorption_of_a_small_sphere_in_water_um2_per_um3": {"400 to 700 nm": 14, "700 to 1350 nm": 8.5}, "mean_interband_ε2_from_800_to_2500_nm": 30}, "structure": {"cell": {"a": 7.726, "b": 4.857, "c": 8.806, "beta": 90.54}, "sites": [["Sr", "2m", 0.2507, 0, 0.6134], ["Sr", "2m", 0.2816, 0, 0.1364], ["Sn", "1b", 0, 0.5, 0], ["Sn", "2n", 0.0819, 0.5, 0.35], ["Sn", "2n", 0.3775, 0.5, 0.8695], ["Si", "2n", 0.4244, 0.5, 0.383]], "relaxed_in": "r²SCAN", "starting_structure": "a calculated one from the Alexandria database"}, "ground_state": {"method": "r²SCAN", "program": "dft", "energy_above_hull_meV_per_atom": 70, "magnetic_order": "none"}, "notes_on_the_results": {"notes": ["The free electrons' plasma energy is 3.06 eV (3.5 at 21° from c, 2.9 along b and 2.7 at 22° from a). The plasmon is given for light polarised in the direction in which the crystal conducts best. With the transitions between bands, the lowest plasmon lies at 12.02 eV, where that polarisation's ε₁ rises through zero and ε₂, with the free electrons' part, is 0.22.", "For light polarised in the direction in which the crystal conducts best, the ε₂ of the transitions between bands is already over 1 at 0.3 eV, the lowest energy that is looked at, so no onset is given. A clear window, in which it stays under 1 just above the plasmon, is looked for only where the plasmon lies under 5 eV.", "At 633 nm, by axis, ε is −10 + 23i at 35° from c, 1.2 + 23i at 36° from a and 3.3 + 4.1i along b. Depending on the polarisation, the reflectance runs from 20 to 65%, a contrast of 45 points.", "The absorption of a small sphere of it in water has no strong, clear peak between 0.5 and 5 eV, but rises to 90 μm² per μm³ by 5 eV. The sphere's plasmon needs ε₁ near −3.5 and a small ε₂.", "From 0.53 eV to 5.33 eV, ε₁ is negative for one polarisation and positive for another. But to count as hyperbolic it has to be larger in size than ε₂ in both, and no such range is 0.05 eV wide. Within that stretch it comes nearest at 3.24 eV, where ε is −7.9 + 9.5i at 32° from c and 6.3 + 6.0i along b."]}, "run_times": {"this_property": ["r²SCAN single point with independent-particle optics (11 atoms, 180 k-points, 45-point k-mesh for the optics, 171 bands, k·p interpolation between the k-points): 39 s on 16 vCPUs (AMD EPYC)."]}}